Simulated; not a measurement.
{"formula": "GdScO3", "space_group": "Imma", "property": "magnetocrystalline anisotropy and orbital moments", "method": {"name": "r²SCAN with spin–orbit coupling, in the projected form, by second variation, and then self-consistently", "program": "dft", "known_error": "On insulators of Gd and Eu in our tests, the results that passed our checks missed the measured anisotropy by up to 0.4 meV for each such atom. r²SCAN has no unique form for spins that can tilt. On 60 random magnets with small cells, in the DFT code but with older PAW data and coarser k-meshes, the spin–orbit part in its multicollinear form, which we trust less, differed from the projected form's by a median of 21%, and had the other sign for 6."}, "notes": ["A half-filled f shell has next to no orbital moment, so its own anisotropy is small. In our tests on gadolinium and on compounds of it and of europium, the results that passed our checks missed the measured anisotropy by up to 0.4 meV for each such atom in insulators, in r²SCAN, and by up to 1.8 in metals, in PBEsol.", "The anisotropy is for 0 K, and includes the dipolar energy. We haven't tested the orbital moments against measurements.", "The remaining notes are on the crystal's structure and ground state.", "The gap in r²SCAN is typically 20 to 30% too narrow, by our tests.", "r²SCAN can choose the wrong magnetic order, or give one to a crystal that really has none."], "structure": {"cell": {"a": 5.622, "b": 8.094, "c": 5.574}, "sites": [["Gd", "4e", 0, 0.25, 0.4702], ["Sc", "4a", 0, 0, 0], ["O", "4e", 0, 0.25, 0.8724], ["O", "8g", 0.25, 0.0737, 0.25]], "relaxed_in": "r²SCAN", "starting_structure": "a calculated one from the Open Quantum Materials Database"}, "values": {"anisotropy_constant_MJ_per_m3": 0.084, "anisotropy_energy_meV_per_magnetic_atom": 0.033, "easy_axis": "c", "hard_axis": "b", "direction_is_clear_of_the_known_error": false, "orbital_moments_μB": {"spins along c": {"Gd": 0.015}, "spins along a": {"Gd": 0.014}}}, "ground_state": {"method": "r²SCAN", "program": "dft", "energy_above_hull_meV_per_atom": 54, "magnetic_order": "antiferromagnetic"}, "notes_on_the_results": {"notes": ["In the calculated order, spins are opposed in all of the Gd–Gd pairs at 3.73 Å and in all at 4.06 Å. The real crystal's pattern can be another.", "Spin–orbit coupling is added to the collinear state by second variation, and then self-consistently. In r²SCAN the spin moments within atomic spheres are Gd ±6.84 μB. Without spin–orbit coupling, and on a rough k-mesh, the gap is about 4.2 eV. With the coupling, the narrowest in the self-consistent runs is 4.04 eV.", "The easiest direction comes out as c. Spins along a cost 0.0333 meV per magnetic atom more, and along b, the hardest, 0.0459. The barrier between the first two is K = 0.084 MJ/m³, to within about 0.001 from the k-points and their smearing. K is less than semilocal functionals can miss by for half-filled f shells, so which direction is easier isn't settled.", "In meV per magnetic atom, the energy along a less that along c is made of +0.0232 from spin–orbit coupling in second variation, −0.0002 from making it self-consistent and +0.0103 from the dipolar fields between the atoms (without a sample's shape). Half the change in each element's spin–orbit energy is Gd +0.0411, Sc +0.0018, O −0.0027. That splits what two elements cause together equally between them, and would add up to the first part if second order were exact. Here the shares add up to +0.0403, which is far from it, so they are at best a rough guide to which element causes the anisotropy.", "Orbital moments are means over a site's atoms, projected on orthogonalised (Löwdin) atomic orbitals, in second variation, and positive where parallel to the atom's spin.", "The dipolar part is summed over the spin density of the run without spin–orbit coupling. It leaves out each atom's field on itself, taking an atom to be all the points that lie nearest to it. With touching spheres as the atoms, it would be +0.0079 meV per magnetic atom, in place of +0.0103.", "In its projected form, r²SCAN sees the spin density only along the direction that is being tested, so a tilt of the spins away from that direction has no exchange field.", "The finest k-mesh has 512 points, with a smearing of 0.05 eV. The directions are compared by their free energies at that smearing. The PAW data and the cutoff, of 594 eV, are the defaults of the DFT code.", "The remaining notes are on the crystal's structure and ground state.", "The crystal lies 54 meV per atom above another structure of this formula, a measured one (COD 1539552) in space group Pnma."]}, "run_times": {"this_property": ["r²SCAN single point (10 atoms, 4×4×4 k-mesh, spin-polarised): 18 s on 8 vCPUs (Intel Xeon).", "NumPy and SciPy, dipolar sum over the spin density: 8 s on 8 vCPUs (Intel Xeon).", "r²SCAN single point with force-theorem magnetic anisotropy, continued from the converged state (10 atoms, 4×4×4 k-mesh, 8×8×8 k-mesh for the non-self-consistent bands, spin-polarised): 2.3 min on 8 vCPUs (Intel Xeon).", "r²SCAN+SOC single point, 3 runs (10 atoms, 8×8×8 k-mesh, non-collinear): 3.1 to 4.9 min each on 8 vCPUs (Intel Xeon), summing to 13 min.", "Together these used 2.1 vCPU-hours."]}}